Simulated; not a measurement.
{"material": "amorphous Ge₁₈Sb₁₇Se₆₅", "nominal_atomic_percent": {"Ge": 18.0, "Sb": 17.0, "Se": 65.0}, "how_its_cells_were_made": "A learned potential (a NEP) cooled 6 melts of about 100 atoms (starting temperature 1200 K) at 0.7 K/ps, under 0.3 GPa, and another, PET-MAD, annealed them. VASP, in r²SCAN+rVV10 without spin, then relaxed each glass's atoms and volume at 0 K. The melts were cooled under a load, which was chosen to bring six trial glasses near their measured densities. So fast a quench leaves more disorder than a real glass has, and the composition may really crystallise or unmix.", "cell": "Number 6 of 6. One cell's values scatter about the glass's.", "atoms_in_the_cell": {"Ge": 18, "Sb": 18, "Se": 66}, "structure": {"method": "A learned potential's quench, last relaxed in r²SCAN+rVV10 by our DFT code.", "cubic_cell_side_angstrom": 14.648, "positions_angstrom": {"Ge": [[9.11, 2.34, 1.96], [6.31, 4.1, 8.21], [11.46, 8.68, 2.01], [8.83, 1.31, 13.1], [1.36, 3.36, 3.31], [4.2, 1.53, 6.92], [4.18, 4.77, 5.27], [11.1, 11.99, 3.45], [1.19, 9.45, 7.87], [10.74, 4.25, 14.11], [12.4, 2.13, 7.69], [2.87, 1.92, 0.27], [0.62, 1.97, 6.35], [14.47, 10.79, 13.54], [13.4, 6.83, 14.16], [7.22, 12.78, 12.42], [14.16, 3.35, 0.3], [8.86, 6.49, 7.41]], "Sb": [[14.31, 12.9, 10.58], [4.34, 6.73, 1.68], [2.63, 10.19, 0.75], [8.33, 9.17, 9.94], [2.38, 13.21, 8.46], [2.21, 8.71, 11.31], [12.04, 0.5, 4.08], [9.7, 2.49, 9.65], [8.28, 9.46, 5.35], [4.58, 5.55, 11.43], [5.77, 8.57, 13.26], [2.45, 0.01, 12.26], [11.85, 10.27, 7.92], [5.78, 11.8, 3.28], [3.09, 9.41, 4.77], [8.77, 10.07, 0.66], [10.39, 12.46, 11.08], [6.38, 0.13, 1.41]], "Se": [[13.25, 7.13, 1.84], [2.19, 8.17, 2.59], [6.2, 14.24, 3.96], [3.06, 3.78, 1.7], [9.28, 12.43, 13.57], [9.54, 1.42, 4.06], [3.75, 14.61, 1.21], [9.23, 10.71, 7.41], [6.76, 2.69, 1.72], [6.87, 4.98, 10.33], [12.1, 3.44, 9.64], [8.33, 8.55, 12.59], [0.11, 10.74, 1.2], [9.68, 0.54, 0.52], [12.12, 13.37, 9.21], [8.34, 4.21, 6.96], [5.83, 1.82, 8.63], [3.95, 13.87, 6.48], [1.3, 6.42, 10.23], [12.34, 13.48, 2.08], [5.49, 11.56, 13.31], [3.11, 11.71, 3.58], [3.19, 10.69, 8.32], [1.89, 11.48, 12.7], [4.02, 13.91, 10.29], [4.97, 2.56, 4.9], [5.49, 6.32, 4.02], [13.9, 8.61, 12.58], [12.33, 2.55, 13.7], [8.77, 3.69, 12.88], [1.46, 1.19, 4.28], [10.66, 7.0, 5.9], [2.28, 2.5, 7.93], [13.75, 3.74, 2.62], [1.71, 7.12, 8.01], [8.85, 11.82, 2.72], [11.17, 13.13, 5.52], [12.93, 12.48, 12.81], [11.33, 10.17, 0.19], [14.18, 9.77, 9.45], [1.82, 5.09, 4.87], [6.09, 10.87, 5.65], [4.78, 8.04, 10.57], [10.48, 0.65, 11.51], [5.86, 8.79, 1.42], [0.61, 1.24, 0.29], [12.07, 9.9, 3.98], [10.86, 9.83, 10.49], [11.31, 6.33, 13.15], [13.57, 3.65, 6.25], [12.28, 7.72, 7.44], [9.62, 6.86, 9.61], [6.97, 7.79, 6.9], [4.49, 5.44, 7.54], [7.9, 12.42, 10.14], [10.24, 4.42, 1.77], [0.33, 0.75, 10.99], [2.7, 7.94, 13.8], [5.94, 5.87, 13.62], [3.44, 2.49, 12.71], [0.53, 5.25, 13.9], [0.62, 9.67, 5.57], [10.26, 1.15, 7.5], [13.89, 0.28, 7.33], [6.66, 0.52, 12.58], [9.28, 7.82, 2.05]]}}, "density": {"method": "The volume that VASP's r²SCAN+rVV10 gave after the learned potential's quench.", "known_error": "It was about 4% under the measured density in 32 chalcogenide glasses and films.", "g_per_cm3": 4.6}, "thermal_conductivity": {"method": "Calculated by the harmonic theory of Allen and Feldman, in r²SCAN+rVV10 without spin, by our plane-wave PAW DFT code. That relaxed the cell's atoms again at its volume, to 0.003 eV/Å, and found its force constants by perturbation theory, at 300 eV and Γ. They were interpolated to 4×4×4 wavevectors. The long-ranged forces of the Born charges are left out in this cell, where the filled and empty levels at that k-point, which may be a defect's, lie within 0.5 eV, and the levels there are smeared by 0.05 eV. A mode's diffusivity sums its couplings to the others by the heat flux, and we gave that sum's delta function a Gaussian's standard deviation of 0.36 meV, which is four spacings of the lower half of the modes. The modes have Bose–Einstein statistics, and the structure is frozen at every temperature. Anharmonicity, the long free paths of sound waves, any electrons' heat and a film's interfaces are left out.", "known_error": "It usually reads low, and it failed its check on changes. For about 35 chalcogenide glasses and films at room temperature, it gave a median of about 0.75 of the measured value, and 0.6 to 1.15 for eight in ten. Most bulk selenides read about 0.7, as did Ge₂Sb₂Te₅, the best-measured film, while one laboratory's films and two Te-rich glasses mostly read high. It followed the changes among bulk Ge–Ga–Se glasses, but among like tellurides it did worse than assuming none. Other temperatures are unchecked, and many such glasses soften or crystallise below 600 K.", "cautions": ["Some of these results are doubtful; see the notes after them."], "at_300_k_w_per_m_k": 0.151, "along_x_y_and_z_at_300_k_w_per_m_k": [0.157, 0.142, 0.155], "by_temperature_w_per_m_k": {"100 K": 0.137, "150 K": 0.145, "200 K": 0.149, "250 K": 0.15, "300 K": 0.151, "400 K": 0.152, "500 K": 0.153, "600 K": 0.153}, "notes_on_the_results": {"cautions": ["In this cell, some interpolated modes away from Γ are imaginary, and are left out."]}}, "run_times": ["r²SCAN+rVV10 relaxation, perturbation theory and Allen–Feldman sums in our DFT code (102 atoms): 1,070 s on 16 vCPUs (AMD EPYC)."]}